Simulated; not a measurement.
{"fragment": "MoOI", "formula": "MoOI", "face": "Mo(110)", "about": "Part of a network of reactions for the thermal atomic layer deposition of Mo on itself. The slab was cut from the crystal at rev-vdW-DF2's lattice (a = 3.149 Å), and is 6.7 Å thick, with its lowest 50% of atoms held. In rev-vdW-DF2's tests of this slab with Cl, CO and an adatom, a finer k-mesh than the energies' moved an energy of adsorption by up to 0.03 eV (1.5%), a wider cell (where the site was the same) by 0.02 eV (0.8%), and more held layers by 0.02 eV (0.9%), where the percentages are of those energies' mean size. ", "method": "Plane-wave PAW DFT. rev-vdW-DF2 made the structures and vibrations, from starts that learned potentials proposed, and r²SCAN+rVV10, optB88-vdW and RPBE are single points on those structures. optB88-vdW is close kin to rev-vdW-DF2, so their agreement shows little, and RPBE has no dispersion, so it binds large fragments too weakly. A star marks what is adsorbed. Each fragment is alone in its cell on a clean face, where a film that grows is crowded and rough. Energies are electronic, with no zero-point energy unless they say so. The slab is Mo64, with its lowest 32 atoms held, in a cell of 1.12 nm² by 22.5 Å, with a dipole correction. Its k-mesh is 2×2 shifted for structures and 3×3 for energies, which are extrapolated from a Gaussian smearing of 0.2 eV. Each energy had a search for lower electronic states. rev-vdW-DF2's also tested for a magnet, and the other methods have spin only where it found one. Free molecules and solids were relaxed in rev-vdW-DF2 too, in cells and meshes of their own, and each method has one cutoff for them and the slab. Atoms count as bonded within 1.22 times the sum of their covalent radii plus 0.1 Å, and hollows of different stacking aren't told apart. Wavenumbers are with the slab held still, so by the reduced mass the stretch of a bond to one of its atoms is too low, by up to about half where that atom is much the lighter.", "search": "The learned potential PET-MAD relaxed 112 starts, which were made by docking it at random sites. It then tried 64 changes to the lowest. Another learned potential relaxed 144 more starts. DFT relaxed 4 of the proposed structures.", "known_errors": ["Against 9 binding energies of H, O and small molecules on Ru, Rh and Ir, derived from measurements, the mean absolute error was 0.33 eV (29% of the mean size) in rev-vdW-DF2, 0.49 (43%) in r²SCAN+rVV10, 0.33 (29%) in optB88-vdW and 0.29 (25%) in RPBE. In rev-vdW-DF2, all of them were too strong. RPBE's error is mostly that of NH₃ and two alkanes, which it binds too weakly or not at all. In rev-vdW-DF2, 7 differences between them of over 0.2 eV (0.61 on average) were 25% off, and 100% had the right sign. So rev-vdW-DF2 missed our pass mark (0.2 eV and 25%, with differences under 50% off and 85% right in sign). Trends between faces are barely tested. No measured case had a halogen, a precursor or a large ligand, or was on Mo or a compound.", "In all 26 whole reactions that were checked against tabulated enthalpies (of metal halides, carbonyls and RuO₄), all four methods put the way from the gaseous precursor to the film too far uphill, by a mean 1.6 to 1.9 eV a molecule (47% to 57% of the mean size). Their spread doesn't show this error, and how it's shared among the steps is unknown.", "A random 75 early fragments were searched again, about three times as hard and from another seed. In rev-vdW-DF2 that found a state over 0.1 eV lower (3% of a mean formation energy) in 6 of them, by at most 0.8 eV. The larger ones among them had had about 50 to 65 starts on PET-MAD, where later ones have 112."], "first_starts_that_became_something_else_on_PET-MAD": {"MoO* + I*": 23, "Mo* + I* + O*": 4}, "adsorption_energy_eV": {"reaction": "MoOI(g) → MoOI*", "unpaired_electrons_in_the_gas": 3, "rev-vdW-DF2": -6.57, "r²SCAN+rVV10": -6.62, "optB88-vdW": -6.44, "RPBE": -4.91, "range": "1.71 eV, 28% of their mean size (0.18 eV without RPBE)", "signs": "agree"}, "formation_energy_eV": {"reaction": "Mo(solid) + HI(g) + H2O(g) → MoOI* + 1.5 H2(g)", "rev-vdW-DF2": -3.14, "r²SCAN+rVV10": -3.39, "optB88-vdW": -3.28, "RPBE": -2.21, "range": "1.18 eV, 39% of their mean size (0.25 eV without RPBE)", "signs": "agree"}, "desorption": {"about": "Whole, by detailed balance with an ideal gas, assuming that every collision sticks with no barrier, on 15 sites a nm². It may react sooner. The adsorbate's atoms vibrate harmonically on a rigid slab, with imaginary modes and those under 50 cm⁻¹ raised to that, which understates the entropy of what is loosely bound.", "°C": [200, 300, 400], "rev-vdW-DF2_zero_point_change_on_adsorbing_eV": 0.03, "free_energy_of_adsorption_at_10_Pa_eV": {"rev-vdW-DF2": [-5.06, -4.76, -4.46], "r²SCAN+rVV10": [-5.12, -4.82, -4.52], "optB88-vdW": [-4.93, -4.63, -4.33], "RPBE": [-3.41, -3.1, -2.81]}, "log10_rate_constant_per_s": {"rev-vdW-DF2": [-50.2, -38.2, -29.8], "r²SCAN+rVV10": [-50.8, -38.7, -30.2], "optB88-vdW": [-48.8, -37.0, -28.8], "RPBE": [-32.6, -23.6, -17.4], "range": [18.2, 15.1, 12.8], "range_without_RPBE": [2.0, 1.7, 1.4]}}, "in_rev-vdW-DF2": {"bonded": "Mo to 4 Mo; I to 3 Mo; O to 3 Mo", "bonds_to_the_slab_Å": {"Mo1–Mo(s)": [2.42, 2.47, 2.73, 3.02], "I2–Mo(s)": [2.89, 2.89, 3.1], "O3–Mo(s)": [2.09, 2.1, 2.32]}, "own_bonds_Å": {"Mo1–I2": 2.91, "Mo1–O3": 2.12}, "bader_charge_e": -1.2, "bader_charges_e": {"Mo1": 0.34, "I2": -0.42, "O3": -1.12}, "work_function_eV": {"clean": 4.84, "with_it": 4.33}, "d_band_centre_of_the_bonded_atoms_when_clean_eV": -0.21, "largest_move_of_a_slab_atom_Å": 0.15, "wavenumbers_cm-1": "40 67 104 130 140 229 294 371 467", "poses_and_their_eV_above_it_on_the_structures_mesh": [["Mo to 4 Mo; I to 3 Mo; O to 3 Mo", 0.0], ["Mo to 4 Mo; I to 2 Mo; O to 3 Mo", 0.23], ["Mo to 4 Mo; I to 3 Mo; O to 1 Mo", 0.4]], "structure_Å": "Mo1 0.00 0.00 1.84; I2 2.85 -0.09 2.45; O3 -2.07 -0.21 1.43; Mo(s) -0.99 -1.29 -0.02; Mo(s) -2.04 1.41 0.12; Mo(s) 1.67 -1.23 0.08; Mo(s) 0.73 1.42 0.02; Mo(s) 4.49 -1.22 0.07; Mo(s) 3.47 1.39 0.05; Mo(s) -3.75 -1.11 0.11"}, "run_times": ["a search for a fragment's poses with the learned potential PET-MAD (67 atoms): 223 s on 16 vCPUs (AMD EPYC).", "relaxations with a learned potential, and not DFT (67 atoms): 18 s on one shared H100.", "rev-vdW-DF2 relaxation of a slab, 5 runs (64 to 67 atoms): 29 to 145 s each on 16 vCPUs (AMD EPYC).", "rev-vdW-DF2 single point on a slab, with a search for lower electronic states, 3 runs (64 to 67 atoms): 19 to 291 s each on 16 vCPUs (AMD EPYC).", "r²SCAN+rVV10 single point on a slab, with a search for lower electronic states, 2 runs (64 to 67 atoms): 123 to 160 s each on 16 vCPUs (AMD EPYC).", "optB88-vdW single point on a slab, with a search for lower electronic states, 2 runs (64 to 67 atoms): 37 to 69 s each on 16 vCPUs (AMD EPYC).", "RPBE single point on a slab, with a search for lower electronic states, 2 runs (64 to 67 atoms): 32 to 55 s each on 16 vCPUs (AMD EPYC).", "rev-vdW-DF2 force constants of an adsorbate by finite differences in the DFT code (67 atoms): 272 s on 16 vCPUs (AMD EPYC)."]}